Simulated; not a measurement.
{"material": "amorphous SiO₂/largely crystalline HfO₂ with an oxide layer of 75% Pb and 25% Ce", "family": "dipole layers between amorphous silica and largely crystalline hafnia", "design": {"dopant": "Pb", "codopant": "Ce", "share": 25}, "added_cations_1e14_per_cm2": {"Ce": 1.81, "Pb": 5.44}, "method": "Learned potentials made this structure. NEP89 quenched the two films, and PET-MAD relaxed them, and then, with every mass set to 25 u, melted the middle of the stack at 5000 K, held it at 3200 K for 4.5 ps, cooled it to 1400 K in 9 ps and then to 100 K, and relaxed it. r²SCAN at 500 eV (PAW, Γ point, dipole correction) then relaxed it for up to 12 steps, towards 0.12 eV/Å. Atoms tagged 0 stayed where the potentials put them, and those tagged 2 moved as one body. The undoped stacks' and crystalline oxides' values were calculated beforehand in the DFT code, with the same PAW files. A threshold shift is the vacuum step of a blank, which is the same stack with a layer of HfO₂, less this stack's.", "check_against_measurements": "This method missed its check: for six elements, differences between mean shifts were 0.32 V off, where 0.25 was allowed and predicting no change gives 0.44. That supports a large change's direction, and not its size. The other quantities are unchecked. No measured shift was compared for Ce. No measured shift was compared for Pb.", "limits": "There is no silicon channel, gate metal or fixed charge, and the layer was put at the interface by hand. The potentials have no explicit long-range electrostatics. PET-MAD's energies favour large dipoles more than r²SCAN's do, so it probably exaggerates differences between layers. The slab's free faces can set its gap. The melt's height is fixed by an assumed volume for each oxide, which the added thickness mostly repeats.", "note": "This is one small glass. Its step scatters from glass to glass by 0.6 to 1.2 V, depending on the layer, so only the mean of many is a prediction. A state's shares are as the DFT code divides it among the atoms, and another division would give other shares.", "zero_of_the_shifts": "The blank only adds HfO₂ to HfO₂, which should shift nothing, yet its vacuum step lies 0.26 ± 0.05 V from that of the stack with no layer, for an unknown cause. So the zero of these shifts is unsure by about that much, and those from the blank were mostly more negative than the measured ones.", "threshold_shift_of_all_cells_V": {"mean": -0.707, "standard_error": 0.065, "cells": 122, "mean_from_the_stack_with_no_layer": -0.448}, "r2SCAN": {"vacuum_step_hafnia_less_silica_eV": -1.226, "slab_gap_eV": 1.388, "highest_filled_state_shares": {"Si": 0.0, "O": 0.74, "Hf": 0.03, "Pb": 0.22, "Ce": 0.0}, "lowest_empty_state_shares": {"Si": 0.0, "O": 0.05, "Hf": 0.0, "Pb": 0.0, "Ce": 0.94}, "threshold_shift_V": 0.605, "largest_force_left_eV_per_angstrom": 0.102, "dopants": {"Ce": {"effective_coordination_number": 5.91, "oxygen_bond_angstrom": 2.263, "share_of_its_oxygens_on_Si": 0.25, "share_of_its_oxygens_on_Hf": 0.83}, "Pb": {"effective_coordination_number": 3.98, "oxygen_bond_angstrom": 2.356, "share_of_its_oxygens_on_Si": 0.48, "share_of_its_oxygens_on_Hf": 0.62}}, "Si_O_Si_bridges": 41, "oxygens_on_one_Si": 14, "O_O_bonds": 0}, "structure_from_the_learned_potentials": {"cell_angstrom": [10.5, 10.5, 30.0], "elements": "Si O O Si Si O O O O Si O O O Si O Si O Si O O O O Si O Si Si Si Si O O Si O O O Si Si Si Si O O O O Si O O O Si O O O O O O O O Si O O O O O O O O O Si O Si O Si O Si O O O Hf O O Hf O Hf Hf Hf O O Hf Hf O Hf O O O Hf O Hf O O O O O Hf Hf O O Hf O Hf O O O O O O Hf Hf O O Hf O O O O O Hf O Hf O O O Hf O Hf O O O Hf Hf O O Hf O O O O O Pb O Pb O O O Pb Pb O O O Ce Pb O Ce Pb O", "tags": "011110101110101011011100011100110011010010000101001111111101111000100001212211212121211222211211112122212211112111122122121122222212211212112121111111111111111111", "positions_angstrom": [[6.169, 8.598, 8.632], [0.84, 10.269, 11.702], [9.87, 3.116, 9.986], [9.817, 9.957, 11.188], [7.412, 4.599, 16.227], [3.147, 6.063, 6.873], [1.186, 7.306, 12.326], [7.966, 6.501, 6.13], [5.494, 8.102, 10.039], [8.775, 3.058, 13.965], [0.642, 2.273, 12.211], [3.481, 0.656, 8.293], [1.438, 4.122, 16.884], [1.668, 5.991, 7.563], [6.242, 1.194, 15.788], [1.436, 3.488, 6.264], [7.6, 3.833, 14.789], [1.561, 0.996, 12.485], [7.749, 8.847, 8.824], [3.577, 5.34, 17.479], [5.047, 1.253, 10.298], [1.838, 5.28, 14.085], [9.06, 3.06, 6.61], [9.16, 4.525, 7.254], [2.323, 1.757, 8.48], [10.263, 3.466, 11.532], [7.774, 0.925, 15.395], [1.606, 5.789, 12.556], [2.502, 4.258, 5.251], [5.231, 5.897, 5.473], [8.707, 7.769, 9.568], [4.682, 5.004, 13.808], [0.892, 1.212, 9.002], [1.892, 6.64, 9.043], [6.25, 7.243, 11.225], [1.134, 0.136, 15.472], [6.396, 6.218, 6.617], [9.072, 9.234, 14.109], [6.425, 4.864, 7.554], [9.197, 1.808, 7.643], [8.894, 3.552, 12.426], [5.918, 7.503, 7.473], [6.14, 3.351, 6.977], [2.119, 2.193, 6.928], [5.834, 2.175, 8.047], [3.066, 5.656, 11.77], [3.899, 4.96, 5.9], [6.324, 7.858, 12.69], [10.445, 3.09, 5.669], [4.702, 3.563, 6.228], [9.196, 7.67, 14.378], [3.047, 1.214, 11.907], [0.564, 4.828, 11.712], [2.914, 2.717, 9.678], [5.609, 5.74, 11.326], [3.874, 2.201, 10.909], [4.478, 3.418, 11.73], [9.228, 0.619, 10.193], [7.493, 2.953, 6.095], [1.833, 0.685, 14.074], [7.795, 6.998, 10.668], [9.91, 8.594, 10.294], [7.026, 9.038, 19.141], [9.209, 6.753, 8.461], [0.376, 6.528, 6.642], [5.028, 0.92, 8.711], [8.97, 9.69, 12.548], [9.854, 1.72, 9.125], [5.696, 10.062, 8.211], [9.309, 6.097, 7.012], [1.32, 4.409, 7.624], [4.476, 4.976, 12.211], [7.316, 10.153, 22.931], [7.324, 3.739, 19.308], [2.062, 2.418, 24.697], [5.566, 3.789, 23.222], [9.028, 6.355, 20.728], [3.243, 5.751, 19.985], [3.818, 6.373, 24.324], [2.035, 8.421, 21.135], [2.066, 3.788, 23.224], [5.344, 10.169, 19.5], [9.065, 9.039, 23.224], [5.487, 8.842, 21.131], [5.568, 5.227, 24.748], [7.227, 2.204, 20.598], [0.145, 2.144, 20.556], [7.314, 7.627, 22.74], [0.318, 6.374, 24.324], [0.313, 7.626, 22.74], [9.065, 7.669, 24.698], [0.537, 5.858, 19.249], [5.198, 2.099, 17.318], [5.567, 10.478, 24.747], [9.005, 4.887, 19.362], [3.407, 0.454, 19.98], [6.079, 3.971, 16.942], [9.137, 3.642, 21.08], [2.063, 7.668, 24.7], [7.324, 6.269, 18.839], [2.065, 9.038, 23.226], [7.317, 6.374, 24.324], [3.81, 7.626, 22.741], [0.906, 1.291, 16.544], [0.316, 1.125, 24.322], [0.316, 10.152, 22.934], [2.304, 9.987, 18.493], [3.965, 3.074, 18.804], [5.616, 1.012, 21.048], [0.951, 0.738, 19.404], [0.312, 2.376, 22.738], [3.862, 8.63, 19.003], [10.49, 3.317, 18.873], [10.288, 2.938, 16.743], [7.353, 7.584, 20.532], [9.066, 10.477, 24.748], [3.809, 2.376, 22.738], [3.837, 7.52, 20.676], [0.317, 4.903, 22.935], [2.066, 10.476, 24.748], [2.037, 3.267, 20.816], [5.563, 2.419, 24.693], [5.645, 6.41, 20.756], [2.073, 4.573, 18.802], [2.068, 5.226, 24.749], [3.816, 1.125, 24.322], [9.063, 2.419, 24.694], [3.816, 4.902, 22.934], [5.563, 7.669, 24.696], [9.066, 3.79, 23.222], [7.824, 9.818, 15.024], [7.316, 1.126, 24.321], [3.815, 10.152, 22.934], [8.899, 1.129, 20.508], [0.835, 8.595, 18.769], [5.565, 9.04, 23.223], [3.889, 2.228, 20.692], [7.311, 2.378, 22.737], [6.439, 1.301, 18.748], [0.245, 7.609, 20.486], [9.067, 5.228, 24.748], [9.161, 8.813, 20.959], [7.317, 4.905, 22.932], [8.974, 8.059, 17.377], [8.794, 4.476, 17.128], [9.197, 10.134, 18.604], [5.456, 3.577, 21.068], [2.345, 8.057, 10.574], [10.13, 3.284, 14.784], [7.138, 6.108, 15.758], [8.706, 1.528, 16.558], [0.186, 7.324, 16.387], [6.882, 8.026, 16.873], [3.84, 2.363, 15.768], [4.259, 0.27, 17.564], [2.088, 9.617, 16.313], [3.301, 4.498, 15.498], [4.226, 0.137, 15.123], [10.349, 9.863, 14.908], [5.47, 5.008, 19.158], [7.751, 6.215, 13.471], [8.245, 1.532, 13.954]]}, "structure_after_r2SCAN": {"cell_angstrom": [10.5, 10.5, 30.0], "elements": "Si O O Si Si O O O O Si O O O Si O Si O Si O O O O Si O Si Si Si Si O O Si O O O Si Si Si Si O O O O Si O O O Si O O O O O O O O Si O O O O O O O O O Si O Si O Si O Si O O O Hf O O Hf O Hf Hf Hf O O Hf Hf O Hf O O O Hf O Hf O O O O O Hf Hf O O Hf O Hf O O O O O O Hf Hf O O Hf O O O O O Hf O Hf O O O Hf O Hf O O O Hf Hf O O Hf O O O O O Pb O Pb O O O Pb Pb O O O Ce Pb O Ce Pb O", "tags": "011110101110101011011100011100110011010010000101001111111101111000100001212211212121211222211211112122212211112111122122121122222212211212112121111111111111111111", "positions_angstrom": [[6.169, 8.598, 8.632], [0.627, 10.44, 11.731], [9.83, 3.168, 9.853], [9.664, 10.012, 11.146], [6.934, 4.778, 15.826], [3.147, 6.063, 6.873], [1.429, 7.442, 12.015], [7.966, 6.501, 6.13], [5.464, 8.123, 10.03], [8.372, 3.128, 13.69], [0.616, 2.561, 12.081], [3.481, 0.656, 8.293], [0.937, 4.268, 16.666], [1.668, 5.991, 7.563], [5.781, 1.324, 15.54], [1.436, 3.488, 6.264], [7.19, 3.982, 14.415], [1.4, 1.205, 12.402], [7.749, 8.847, 8.824], [3.023, 5.617, 17.3], [5.012, 1.198, 10.309], [1.453, 5.467, 13.831], [9.06, 3.06, 6.61], [9.16, 4.525, 7.254], [2.323, 1.757, 8.48], [10.099, 3.631, 11.382], [7.312, 1.051, 15.145], [1.47, 5.864, 12.251], [2.502, 4.258, 5.251], [5.231, 5.897, 5.473], [8.668, 7.744, 9.567], [4.32, 5.096, 13.721], [0.892, 1.212, 9.002], [1.892, 6.64, 9.043], [6.182, 7.2, 11.193], [0.74, 0.391, 15.301], [6.396, 6.218, 6.617], [8.757, 9.493, 13.977], [6.425, 4.864, 7.554], [9.197, 1.808, 7.643], [8.67, 3.562, 12.162], [5.918, 7.503, 7.473], [6.14, 3.351, 6.977], [2.119, 2.193, 6.928], [5.834, 2.175, 8.047], [2.817, 5.25, 11.557], [3.899, 4.96, 5.9], [6.421, 7.808, 12.639], [10.445, 3.09, 5.669], [4.702, 3.563, 6.228], [9.177, 8.002, 14.32], [2.917, 1.27, 11.86], [0.195, 5.11, 11.508], [2.945, 2.734, 9.643], [5.391, 5.789, 11.296], [3.865, 2.192, 10.898], [4.571, 3.355, 11.722], [9.135, 0.644, 10.111], [7.493, 2.953, 6.095], [1.588, 0.97, 14.011], [7.706, 6.905, 10.57], [9.842, 8.602, 10.324], [6.331, 9.254, 18.791], [9.209, 6.753, 8.461], [0.376, 6.528, 6.642], [5.028, 0.92, 8.711], [8.657, 9.784, 12.378], [9.854, 1.72, 9.125], [5.696, 10.062, 8.211], [9.309, 6.097, 7.012], [1.32, 4.409, 7.624], [4.295, 4.917, 12.127], [6.628, 10.439, 22.604], [6.654, 3.992, 18.935], [1.374, 2.703, 24.37], [4.878, 4.075, 22.894], [8.353, 6.623, 20.377], [2.546, 6.032, 19.748], [3.13, 6.658, 23.997], [1.346, 8.712, 20.827], [1.378, 4.073, 22.897], [4.685, 10.43, 19.164], [8.377, 9.325, 22.897], [4.8, 9.135, 20.807], [4.881, 5.513, 24.42], [6.556, 2.49, 20.269], [-0.549, 2.402, 20.286], [6.627, 7.913, 22.413], [-0.37, 6.66, 23.997], [-0.375, 7.912, 22.412], [8.378, 7.954, 24.37], [-0.12, 6.144, 18.906], [4.722, 2.358, 16.991], [4.88, 10.763, 24.42], [8.337, 5.136, 19.018], [2.753, 0.775, 19.614], [5.545, 4.247, 16.516], [8.433, 3.931, 20.754], [1.375, 7.953, 24.372], [6.671, 6.514, 18.472], [1.377, 9.324, 22.898], [6.63, 6.66, 23.996], [3.123, 7.912, 22.414], [0.578, 1.406, 16.555], [-0.372, 1.41, 23.995], [-0.372, 10.438, 22.606], [1.624, 10.363, 18.164], [3.466, 3.308, 18.472], [4.936, 1.304, 20.704], [0.256, 0.978, 19.222], [-0.376, 2.661, 22.41], [3.161, 8.932, 18.678], [9.852, 3.579, 18.61], [9.796, 3.075, 16.544], [6.674, 7.838, 20.197], [8.378, 10.763, 24.42], [3.122, 2.661, 22.411], [3.148, 7.826, 20.345], [-0.37, 5.189, 22.607], [1.379, 10.762, 24.421], [1.385, 3.561, 20.458], [4.875, 2.705, 24.366], [4.963, 6.713, 20.384], [1.421, 4.834, 18.593], [1.381, 5.512, 24.422], [3.128, 1.411, 23.995], [8.375, 2.705, 24.366], [3.128, 5.188, 22.607], [4.876, 7.954, 24.368], [8.378, 4.075, 22.894], [7.41, 9.934, 14.822], [6.629, 1.411, 23.993], [3.127, 10.437, 22.607], [8.217, 1.404, 20.246], [0.23, 8.895, 18.469], [4.878, 9.325, 22.896], [3.255, 2.518, 20.366], [6.624, 2.664, 22.41], [5.9, 1.501, 18.444], [-0.431, 7.895, 20.172], [8.379, 5.513, 24.42], [8.487, 9.088, 20.622], [6.629, 5.19, 22.604], [8.455, 8.2, 17.22], [8.26, 4.582, 16.804], [8.48, 10.375, 18.355], [4.807, 3.878, 20.753], [2.231, 8.362, 10.231], [9.707, 3.296, 14.571], [6.891, 6.302, 15.339], [8.25, 1.662, 16.308], [-0.148, 7.526, 16.472], [6.409, 8.118, 16.539], [3.385, 2.601, 15.491], [3.706, 0.535, 17.246], [1.566, 9.699, 16.024], [2.824, 4.689, 15.288], [3.839, 0.098, 14.971], [9.859, 10.477, 14.632], [4.797, 5.289, 18.793], [8.063, 6.378, 13.295], [7.753, 1.64, 13.693]]}, "run_times": ["melt and quench of 2 cells with the learned potential PET-MAD, 64 runs (162 atoms): 2,190 to 7,304 s each on 4 vCPUs (AMD EPYC, Intel Xeon).", "r²SCAN relaxation, 128 runs (162 atoms): 320 to 14,587 s each on 16 vCPUs (AMD EPYC, Intel Xeon).", "HSE06 single point, 3 runs (162 atoms): 591 to 923 s each on 16 vCPUs (AMD EPYC)."]}